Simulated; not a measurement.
{"reaction": "[TaO(OH)₃(H₂O)₂] + CH₂O₂ ⇌ [Ta(CHO₂)(OH)₄(H₂O)] + H₂O", "what": "Exchange of hydroxide, oxide or water for CH₂O₂, to give Ta(V) with 1 × formate, at a net charge of 0", "ligand": {"name": "formate", "as_a_neutral_molecule": "CH₂O₂", "SMILES_without_its_movable_protons,_and_with_its_donors_numbered": "[O-:1]C=[O:2]"}, "about": "An equilibrium in water at 25 °C and infinite dilution, of the sort that decides what wet etches, cleans and polishes dissolve and keep in solution. A complex here has one central atom, and is given in its lowest form found, with whatever number of bound waters that has. Ions and ligands are crossed to fill series, so many of these species would really precipitate, polymerise or react further, or form too slowly to be seen, and none of that is considered.", "series": ["Exchange of hydroxide, oxide or water for CH₂O₂, to give M(V) with 1 × formate, at a net charge of 0", "Exchange of hydroxide, oxide or water for L, with a charge of 0, to give Ta(V) with 1 × L, at a net charge of 0", "Exchange of hydroxide, oxide or water for CH₂O₂, to give Ta(V) with n × formate, at a net charge of 0", "Exchange of hydroxide, oxide or water for CH₂O₂, to give Ta(V) with 1 × formate, at a net charge of q"], "method": {"solvent": "There are two models of the water, both inside a continuum. The fuller one gives each solute 12 explicit outer waters, beyond any that are bound to its centre. The other has no outer waters. The continuum has no hydrogen bonds, and hydrates small or highly charged ions too weakly, so without outer waters a reaction that neutralises charge is often too favourable by many powers of ten.", "structures": "The learned potential OrbMol-v2, with a cheap continuum and corrections from DFT, searched the number of bound waters, the donors, the protons' places, the shape and the conformation. The lowest forms were then relaxed in B3LYP-D4 by PySCF, in C-PCM water with SMD's radii, with def2-SVP on H to F, def2-TZVP on heavier atoms (less the main groups' f functions), and diffuse functions on N, chalcogens and halogens. They were ranked by their free energy in ωB97M-V, the main method, less 8 kJ/mol for each bound water, which is our estimate of its gain from outer waters. The lowest was given outer waters, as were any close second and any likely form with one or two more bound waters, which may last only among outer ones. The lowest of those was then taken, by that method and the potential's vibrations, or by DFT's own where those were in doubt. It's used in every method. The model with no outer waters uses the form from which that cluster was begun, which needn't be its own lowest. Except under its clusters, a species is described below as it is with no outer waters.", "outer_waters": "The learned potential searched about 250 arrangements of the outer waters on that form, and B3LYP-D4 relaxed the whole of the likeliest cluster in which the solute keeps its protons and ligands. Its vibrations are from one-sided differences of DFT's forces, less the potential's estimate of their anharmonic error. A solute X has the chemical potential of X(H₂O)₁₂, less that of (H₂O)₁₂ at a twelfth of the liquid's concentration. One minimum so stands for the liquid's many arrangements. Bound waters may come off as it relaxes, which leaves more than 12 outer ones, and those further ones are subtracted at water's own chemical potential. The solute's conformation isn't searched again among the waters, so it may keep an inner hydrogen bond that they would really open. A free ligand, or an ion with only water's ligands, usually has the mean of two or three independent searches. Any CCSD(T) value with outer waters is ωB97M-V's, plus what CCSD(T) changes in the reaction without them, in which each proton is for this counted as H₃O⁺ less H₂O. There is none if a species has another form among the waters.", "free_energies": "All methods share the terms for nuclear motion: a rigid rotor with B3LYP-D4's unscaled harmonic vibrations, from differences of its forces, with Grimme's free-rotor entropy for modes under about 100 cm⁻¹. Small imaginary wavenumbers, which waters' nearly free turns often give, count as real. The terms include the spin's multiplicity and the symmetry number, which for a complex and its clusters is that of its donors on the nearest ideal polyhedron, halved if it's chiral and its ligand isn't. A linear complex has the whole molecule's, if that is larger. Other forms, conformers and orbital degeneracy aren't counted. Solutes are at 1 mol/L, and water is the pure liquid.", "stand_ins": "So it searched again, with a closed-shell element standing in for the centre, for the outer waters of [TaO(OH)₃(H₂O)₂], and for the outer waters of [Ta(CHO₂)(OH)₄(H₂O)]. DFT relaxed both results with the real element, and the second was taken if it was clearly lower or a new form.", "energies": "Final energies are single points by PySCF, in the def2-TZVPD basis with density fitting, in SMD's continuum of water at 25 °C, with SMD18's radii for Br and I and at least 2 Å for each metal. Elements past Kr have def2's scalar-relativistic core potentials, and there is no other relativity, no spin–orbit coupling and no counterpoise correction. The second continuum is C-PCM, with 1.2 times the van der Waals radii (1.32 Å for H, and at least 2.4 Å for metals) and no surface tensions. The values in a vacuum are on the same structures. There most ions with two or more negative charges don't bind their last electrons, which only the basis holds in. CCSD(T) is a composite estimate of its basis limit in a vacuum, with ωB97M-V's solvation energy added: Hartree–Fock in quadruple zeta, MP2's correlation extrapolated from triple and quadruple zeta (both by PySCF), and Psi4's DLPNO-CCSD(T) less its local MP2 in triple zeta, with its normal cut-offs, but for a tight one on pairs and looser ones on triples. The bases are jun-cc-pV(n+d)Z for H, B to F and Al to Cl, cc-pwCVnZ for the d block, and aug-cc-pwCVnZ less its highest diffuse shell for the heavier p block, with core potentials from Cu on. The d block's outer cores and the heavier p block's d shells are correlated, and other cores are frozen. On 14 small reactions of ours, the local approximation was 0.014 eV (0.6% of their mean size) from canonical CCSD(T) on average, and at most 0.04 eV (3%), and bound every complex a little too weakly. The local approximation can err more for a metal's oxo ions than for other species. On seven such reactions it was within 0.04 eV of canonical CCSD(T) for four, and off by 1.0, 2.2 and 2.3 powers of ten for the rest, the last being for HMnO₄'s pKa with no outer waters, which it puts at −2.0 against the canonical −4.3 (about 50% off).", "water": "With outer waters, a water molecule's chemical potential is the step from (H₂O)₁₂ to (H₂O)₁₃, by the means of about 16 searches of each. Without them, it's that of one molecule in the continuum, at 55.34 mol/L.", "properties": "Charges, spins and Wiberg's bond orders are of ωB97M-V's orbitals in SMD, in intrinsic atomic orbitals that are built on the free atoms' Hartree–Fock orbitals. The frontier levels are that calculation's too, where the lowest empty one is often a diffuse state, and the dipole is about the centre of mass.", "tests": "Of 464 species that were searched again with twice the starts, 13 came out over 14 kJ/mol lower with outer waters, which is 2.5 powers of ten in a constant, and 13 as much higher. The largest fall was 25 kJ/mol. Of 925 searches of outer waters on ions that had several, 1 ended over 25 kJ/mol above their middle one, or the lower of two. Such a stray is left out, but wouldn't be noticed in a complex with a ligand, which nearly always has only one. In 189 reactions with no outer waters, ωB97M-V/def2-QZVPPD was 2.9 kJ/mol from the main method on average (4.2% of their free energies' mean size). In 189 reactions with no outer waters, ωB97M-V by Psi4 was 0.9 kJ/mol from the main method on average (1.3% of their free energies' mean size).", "runs": "The runs below include those on rival forms, whose warnings needn't apply to the forms that are used."}, "results": [{"model": "with 12 outer waters", "equation": "[TaO(OH)₃(H₂O)₂] + CH₂O₂ ⇌ [Ta(CHO₂)(OH)₄(H₂O)] + H₂O", "known_error": "We found too few measured constants of this sort to check it. As a rough guide, this is the check of our binding constants. Against 553 binding constants that were measured, or follow from measured constants, ωB97M-V's values with 12 outer waters were 2.5 powers of ten off on average (50% of their mean size), with a mean error of +1.8.", "scatter": "Independent searches of one solute's outer waters scatter by about 6 kJ/mol, which here is a standard deviation of about 1.4 in the value.", "log₁₀ K of exchange": {"ωB97M-V": 3.4, "PBE0-D3(BJ)": 4.2, "r²SCAN-D4": 4.0}}, {"model": "with no outer waters", "equation": "[TaO(OH)₃(H₂O)₂] + CH₂O₂ ⇌ [Ta(CHO₂)(OH)₄(H₂O)] + H₂O", "known_error": "We found too few measured constants of this sort to check it. As a rough guide, this is the check of our binding constants. Against 553 binding constants that were measured, or follow from measured constants, ωB97M-V's values with no outer waters were 9.3 powers of ten off on average (185% of their mean size), with a mean error of +9.3.", "log₁₀ K of exchange": {"ωB97M-V": 4.9, "PBE0-D3(BJ)": 5.5, "r²SCAN-D4": 5.9, "LC-ωPBE-D3(BJ)": 5.5}, "in_another_continuum": {"ωB97M-V in C-PCM": 7.1}}], "free_energy's_parts_kJ_per_mol": {"ωB97M-V energy in a vacuum": -182.5, "ωB97M-V SMD solvation": 139.2, "B3LYP-D4 nuclear motion, with spin and symmetry": 15.2, "total with no outer waters": -28.2, "ωB97M-V change to the model with outer waters": 8.8, "total with 12 outer waters": -19.4}, "species": [{"species": "[TaO(OH)₃(H₂O)₂]", "spin": "singlet", "coordination_number": 6, "shape": "distorted octahedral", "opposite_each_other": ["H₂O and O", "H₂O and OH", "OH and OH"], "bonds_to_the_centre": [{"donor": "O", "B3LYP-D4_lengths_Å": [1.771], "ωB97M-V_bond_orders": [1.7]}, {"donor": "OH", "B3LYP-D4_lengths_Å": [1.96, 1.98, 1.981], "ωB97M-V_bond_orders": [0.83, 0.78, 0.77]}, {"donor": "H₂O", "B3LYP-D4_lengths_Å": [2.268, 2.445], "ωB97M-V_bond_orders": [0.3, 0.19]}], "ωB97M-V_charges_e": {"Ta": 1.89, "OH, on average": -0.46, "H₂O, on average": 0.16, "O": -0.81}, "most_positive_proton": {"on": "O", "ωB97M-V_charge_e": 0.441, "B3LYP-D4_bond_length_Å": 0.971}, "ωB97M-V_levels_eV": {"highest filled": -10.552, "lowest empty": 0.612}, "ωB97M-V_dipole_D": 18.75, "ωB97M-V_SMD_solvation_energy_kJ_per_mol": -246.6, "CCSD_T1_diagnostic": 0.0189, "B3LYP-D4_zero_point_energy_kJ_per_mol": 237.2, "symmetry_number": 1, "searched": {"relaxations by the learned potential": 264, "constitutions ranked by DFT": 14, "forms that DFT began to relax": 7}, "other_forms": [{"form": "[Ta(OH)₅(H₂O)]", "spin": "singlet", "shape": "octahedral", "donors": {"OH": 5, "H₂O": 1}, "free_energy_above_it_with_no_outer_waters_kJ_per_mol": {"ωB97M-V": -6.3, "PBE0-D3(BJ)": -4.6, "r²SCAN-D4": -7.1, "LC-ωPBE-D3(BJ)": -8.1}}, {"form": "[Ta(OH)₅]", "spin": "singlet", "shape": "trigonal bipyramidal", "donors": {"OH": 5}, "free_energy_above_it_with_no_outer_waters_kJ_per_mol": {"ωB97M-V": 4.1, "PBE0-D3(BJ)": -0.4, "r²SCAN-D4": 3.8, "LC-ωPBE-D3(BJ)": -0.5}}], "forms_compared_with_outer_waters": {"about": "Each is from its own search, and as DFT left it. Their free energies are by ωB97M-V and the learned potential's vibrations, and are unsure by about 10 kJ/mol. ", "forms": [{"form": "[TaO(OH)₃(H₂O)₂]", "spin": "singlet", "shape": "octahedral", "donors": {"OH": 3, "H₂O": 2, "O": 1}, "free_energy_kJ_per_mol": 0}, {"form": "[Ta(OH)₅(H₂O)]", "spin": "singlet", "shape": "octahedral", "donors": {"OH": 5, "H₂O": 1}, "free_energy_kJ_per_mol": 1}]}, "its_clusters_with_outer_waters": [{"hydrogen_bonds_given_to_the_outer_waters": 6, "hydrogen_bonds_taken_from_them": 4, "ωB97M-V_charge_on_them_e": 0.1, "B3LYP-D4_bonds_to_the_centre_Å": {"O": [1.796], "OH": [1.96, 1.962, 2.007], "H₂O": [2.196, 2.381]}, "ωB97M-V_chemical_potential_less_that_with_no_outer_waters_kJ_per_mol": -24.8}, {"hydrogen_bonds_given_to_the_outer_waters": 7, "hydrogen_bonds_taken_from_them": 6, "ωB97M-V_charge_on_them_e": 0.1, "B3LYP-D4_bonds_to_the_centre_Å": {"O": [1.787], "OH": [1.928, 1.988, 2.009], "H₂O": [2.242, 2.423]}, "ωB97M-V_chemical_potential_less_that_with_no_outer_waters_kJ_per_mol": -14.5}]}, {"species": "CH₂O₂", "spin": "singlet", "the_ligands'_movable_protons_are_on": {"carboxyl O": 1}, "most_positive_proton": {"on": "O", "ωB97M-V_charge_e": 0.425, "B3LYP-D4_bond_length_Å": 0.979}, "ωB97M-V_most_negative_donor's_charge_e": -0.6, "ωB97M-V_levels_eV": {"highest filled": -11.05, "lowest empty": 1.097}, "ωB97M-V_dipole_D": 2.46, "ωB97M-V_SMD_solvation_energy_kJ_per_mol": -24.7, "CCSD_T1_diagnostic": 0.0162, "B3LYP-D4_zero_point_energy_kJ_per_mol": 87.2, "symmetry_number": 1, "searched": {"relaxations by the learned potential": 132, "constitutions ranked by DFT": 1, "forms that DFT began to relax": 2}, "its_clusters_with_outer_waters": [{"hydrogen_bonds_given_to_the_outer_waters": 1, "hydrogen_bonds_taken_from_them": 2, "ωB97M-V_charge_on_them_e": 0.05, "ωB97M-V_chemical_potential_less_that_with_no_outer_waters_kJ_per_mol": 12.0}, {"hydrogen_bonds_given_to_the_outer_waters": 1, "hydrogen_bonds_taken_from_them": 4, "ωB97M-V_charge_on_them_e": -0.02, "ωB97M-V_chemical_potential_less_that_with_no_outer_waters_kJ_per_mol": 14.7}, {"hydrogen_bonds_given_to_the_outer_waters": 1, "hydrogen_bonds_taken_from_them": 2, "ωB97M-V_charge_on_them_e": 0.06, "ωB97M-V_chemical_potential_less_that_with_no_outer_waters_kJ_per_mol": 12.6}]}, {"species": "[Ta(CHO₂)(OH)₄(H₂O)]", "spin": "singlet", "coordination_number": 6, "shape": "distorted octahedral", "opposite_each_other": ["H₂O and OH", "OH and OH", "OH and carboxyl O of CHO₂"], "bonds_to_the_centre": [{"donor": "carboxyl O of CHO₂", "B3LYP-D4_lengths_Å": [2.128], "ωB97M-V_bond_orders": [0.47]}, {"donor": "OH", "B3LYP-D4_lengths_Å": [1.918, 1.922, 1.941, 1.944], "ωB97M-V_bond_orders": [0.95, 0.95, 0.89, 0.88]}, {"donor": "H₂O", "B3LYP-D4_lengths_Å": [2.282], "ωB97M-V_bond_orders": [0.3]}], "ωB97M-V_charges_e": {"Ta": 1.99, "CHO₂": -0.57, "OH, on average": -0.38, "H₂O": 0.1}, "most_positive_proton": {"on": "O", "ωB97M-V_charge_e": 0.43, "B3LYP-D4_bond_length_Å": 0.971}, "ωB97M-V_levels_eV": {"highest filled": -10.785, "lowest empty": 0.766}, "ωB97M-V_dipole_D": 2.73, "ωB97M-V_SMD_solvation_energy_kJ_per_mol": -101.3, "CCSD_T1_diagnostic": 0.0184, "B3LYP-D4_zero_point_energy_kJ_per_mol": 261.3, "symmetry_number": 1, "searched": {"relaxations by the learned potential": 176, "constitutions ranked by DFT": 24, "forms that DFT began to relax": 9}, "other_forms": [{"form": "[Ta(CHO₂)(OH)₄]", "spin": "singlet", "shape": "octahedral", "donors": {"carboxyl O of CHO₂": 2, "OH": 4}, "free_energy_above_it_with_no_outer_waters_kJ_per_mol": {"ωB97M-V": 12.5, "PBE0-D3(BJ)": 15.5, "r²SCAN-D4": 17.4, "LC-ωPBE-D3(BJ)": 11.8}}], "B3LYP-D4_harmonic_wavenumbers_cm⁻¹": "42 89 120 139 176 178 188 205 214 216 235 253 291 299 309 321 336 349 424 471 504 518 552 607 645 666 677 700 751 994 1062 1355 1399 1592 1621 3048 3091 3781 3793 3812 3828 3830", "B3LYP-D4_atoms_Å": "Ta 0.000 0.000 0.000; O 1.805 -1.089 -0.291; C 3.011 -0.871 -0.667; O 3.484 0.242 -0.947; H 3.649 -1.775 -0.733; O -1.168 -1.495 0.309; O 1.412 1.754 -0.373; O -0.023 -0.078 -1.939; O 0.660 0.053 1.827; O -1.301 1.398 0.186; H 2.302 1.362 -0.624; H -1.666 -1.929 -0.402; H -1.187 2.346 0.023; H 0.668 -0.390 -2.540; H 1.569 2.304 0.412; H 1.542 -0.189 2.145", "its_clusters_with_outer_waters": [{"hydrogen_bonds_given_to_the_outer_waters": 5, "hydrogen_bonds_taken_from_them": 5, "ωB97M-V_charge_on_them_e": 0.17, "B3LYP-D4_bonds_to_the_centre_Å": {"carboxyl O of CHO₂": [2.173], "OH": [1.907, 1.922, 1.924, 1.937], "H₂O": [2.313]}, "ωB97M-V_chemical_potential_less_that_with_no_outer_waters_kJ_per_mol": -6.7}], "the_first_cluster's_B3LYP-D4_atoms_Å": "Ta 0.000 0.000 0.000; O 2.141 -0.373 -0.003; C 3.217 0.282 0.162; O 3.288 1.515 0.368; H 4.152 -0.311 0.112; O -0.490 -1.837 -0.158; O 0.728 2.194 0.098; O 0.346 0.326 -1.878; O 0.262 0.040 1.906; O -1.757 0.779 0.021; H 1.718 2.141 0.190; H -0.958 -2.166 -0.976; H -2.150 1.326 -0.713; H 1.128 0.700 -2.371; H 0.410 2.713 0.889; H 0.892 0.587 2.435; O -0.341 3.611 -2.056; H 0.113 3.143 -1.316; H -0.331 4.550 -1.820; O 2.343 1.307 -3.361; H 2.973 1.894 -2.883; H 1.783 1.915 -3.900; O -2.730 2.257 -2.013; H -1.921 2.816 -2.107; H -2.598 1.512 -2.646; O -0.137 3.523 2.267; H -1.096 3.248 2.243; H -0.129 4.491 2.212; O -1.861 0.039 -3.436; H -1.020 0.174 -2.928; H -1.649 0.309 -4.356; O -4.215 3.585 -0.021; H -4.135 4.528 -0.233; H -3.785 3.122 -0.772; O 4.152 2.890 -1.924; H 3.957 2.516 -1.040; H 3.876 3.818 -1.869; O 0.546 2.970 -4.626; H 0.157 3.209 -3.756; H -0.098 2.367 -5.054; O -2.611 2.505 2.011; H -3.195 3.016 1.405; H -2.293 1.778 1.426; O -1.851 -2.536 -2.387; H -1.376 -3.145 -2.973; H -1.904 -1.686 -2.886; O 1.931 1.834 3.159; H 1.268 2.533 2.972; H 2.564 1.901 2.423; O -1.171 1.112 -5.921; H -1.905 1.487 -6.433; H -0.683 0.559 -6.552"}], "run_times": ["a search by a learned potential (OrbMol-v2, with a cheap continuum), with single points by B3LYP-D4 in C-PCM water in PySCF, 3 runs (3 to 14 atoms): 18 to 81 s each on 8 vCPUs (AMD EPYC, Intel Xeon).", "relaxation of the likeliest forms by B3LYP-D4 in C-PCM water, in PySCF, 2 runs (14 to 19 atoms): 387 to 541 s each on 8 vCPUs (AMD EPYC).", "a search by a learned potential (OrbMol-v2, with a cheap continuum), with single points and forces by B3LYP-D4 in C-PCM water in PySCF, 2 runs (19 to 20 atoms): 181 to 553 s each on 8 vCPUs (AMD EPYC).", "relaxation of the likeliest forms by B3LYP-D4 in C-PCM water, in PySCF, 3 runs (3 to 11 atoms): 17 to 43 s each on 4 vCPUs (AMD EPYC, Intel Xeon).", "vibrations by B3LYP-D4 in C-PCM water, in PySCF, 3 runs (3 to 11 atoms): 5 to 230 s each on 4 vCPUs (AMD EPYC, Intel Xeon).", "def2-TZVPD single points in PySCF, in four functionals in SMD water, and in ωB97M-V also in C-PCM and a vacuum, 11 runs (3 to 16 atoms): 11 to 351 s each on 4 vCPUs (AMD EPYC).", "vibrations by B3LYP-D4 in C-PCM water, in PySCF, 4 runs (13 to 16 atoms): 143 to 236 s each on 16 vCPUs (AMD EPYC).", "a search for forms with more bound waters by a learned potential (OrbMol-v2, with a cheap continuum), with single points by B3LYP-D4 in C-PCM water in PySCF, 2 runs (17 to 19 atoms): 41 to 44 s each on 8 vCPUs (AMD EPYC).", "a search of outer waters by a learned potential (OrbMol-v2, with a cheap continuum), 8 runs (41 to 52 atoms): 566 to 1,182 s each on 32 vCPUs (AMD EPYC, Intel Xeon).", "relaxation with outer waters by B3LYP-D4 in C-PCM water, in PySCF, 13 runs (41 to 52 atoms): 276 to 903 s each on 16 vCPUs (AMD EPYC, Intel Xeon).", "a search of outer waters by a learned potential (OrbMol-v2, with a cheap continuum), with a closed-shell stand-in for the centre, 5 runs (50 to 52 atoms): 758 to 1,269 s each on 32 vCPUs (AMD EPYC, Intel Xeon).", "def2-TZVPD single points in PySCF, in three functionals in SMD water, 5 runs (50 to 52 atoms): 920 to 1,145 s each on 16 vCPUs (AMD EPYC).", "vibrations with outer waters by B3LYP-D4 in C-PCM water, in PySCF, 9 runs (41 to 52 atoms): 735 to 2,136 s each on 32 vCPUs (AMD EPYC, Intel Xeon).", "def2-TZVPD single points in PySCF, in three functionals in SMD water, 3 runs (41 atoms): 906 to 954 s each on 8 vCPUs (AMD EPYC)."]}